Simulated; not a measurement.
{"series": "dissociative adsorption, as the crystal changes (reaction: N₂H₄(g) → N₂H₃* + H*; face: (11-20); cover of the other sites: none; site: two bonded surface atoms)", "what_changes": "the crystal", "about": "These values are gathered from the members' own records, and the series may have further members that aren't given here. A pair of members is compared in the methods that have both. The methods disagree on it if two put it in opposite orders, each by more than any stated margin, and it's otherwise too close to tell if one is within that margin. Signs are counted likewise. A percentage is null where the mean size is within the margin. Agreement between methods doesn't show that they're right.", "quantities": [{"quantity": "the barrier from the lowest earlier minimum on the surface to the saddle, in eV", "methods_and_checks": ["Plane-wave PAW DFT on slabs in VASP 6.6.1, with no zero-point terms. A learned potential proposed the structures, r²SCAN+rVV10 converged them, and any other method is a single point on those. This sort of step missed our check against measurements. Against 3 measured activation energies of hydrides' and HCl's sticking on Si(001) and Ge(001), with zero-point terms added and the lowest of our mechanisms for each, r²SCAN+rVV10 was off by 0.33 eV on average (98% of their mean size), and too low in each. On the same structures the error was 0.26 eV (77%) in HSE06-D3(BJ), 0.21 eV (62%) in rev-vdW-DF2, 0.19 eV (57%) in RPBE. An apparent activation energy of sticking is only a rough measure of the saddle's energy from the gas. These checks, and any counts of repeated searches, are from calculations in our DFT code, another code. On our DFT code's structures for 81 cases, VASP's barriers and energies differed from that code's by a mean 0.016 eV in r²SCAN+rVV10 (1.4% of their mean size), by 0.009 eV or less in HSE06-D3(BJ) and RPBE (under 1%), and by 0.031 eV in rev-vdW-DF2 (3%). In the 38 quickest of 64 cases that were repeated whole, r²SCAN+rVV10's values differed by a median 0.013 eV (1%). But three of those searches ended with another path or site, and had values up to fourfold, or 1.5 eV, apart. RPBE has no dispersion term, so can put a state that dispersion binds, as it does a large adsorbed molecule, far too high. The methods' agreement is therefore also counted without it."], "members": [{"member": "AlN, at two bonded surface atoms (bare Al and bare N)", "r²SCAN+rVV10": 1.73, "HSE06-D3(BJ)": 1.75, "rev-vdW-DF2": 1.69, "RPBE": 1.49}, {"member": "GaN, at two bonded surface atoms (bare Ga and bare N)", "r²SCAN+rVV10": 1.68, "HSE06-D3(BJ)": 1.64, "rev-vdW-DF2": 1.62, "RPBE": 1.34}], "agreement": {"margin": 0.03, "all methods but RPBE": {"on_each_member's_sign": {"agree": 2, "disagree": 0}, "on_each_pair's_order": {"agree": 1, "disagree": 0}}, "all methods": {"on_each_member's_sign": {"agree": 2, "disagree": 0}, "on_each_pair's_order": {"agree": 1, "disagree": 0}}, "HSE06-D3(BJ) against r²SCAN+rVV10": {"on_each_member's_sign": {"agree": 2, "disagree": 0}, "on_each_pair's_order": {"agree": 1, "disagree": 0}, "mean_difference": -0.01, "mean_absolute_difference_as_percent_of_the_mean_size": 1.8, "mean_absolute_difference_in_changes_between_members_as_percent_of_their_mean_size": 120.0}, "rev-vdW-DF2 against r²SCAN+rVV10": {"on_each_member's_sign": {"agree": 2, "disagree": 0}, "on_each_pair's_order": {"agree": 1, "disagree": 0}, "mean_difference": -0.05, "mean_absolute_difference_as_percent_of_the_mean_size": 2.9, "mean_absolute_difference_in_changes_between_members_as_percent_of_their_mean_size": 40.0}, "RPBE against r²SCAN+rVV10": {"on_each_member's_sign": {"agree": 2, "disagree": 0}, "on_each_pair's_order": {"agree": 1, "disagree": 0}, "mean_difference": -0.29, "mean_absolute_difference_as_percent_of_the_mean_size": 17.0, "mean_absolute_difference_in_changes_between_members_as_percent_of_their_mean_size": 200.0}}}, {"quantity": "the largest rise on the whole way from the reactants to the products, any desorption included, in eV", "methods_and_checks": ["Plane-wave PAW DFT on slabs in VASP 6.6.1, with no zero-point terms. A learned potential proposed the structures, r²SCAN+rVV10 converged them, and any other method is a single point on those. This sort of step missed our check against measurements. Against 3 measured activation energies of hydrides' and HCl's sticking on Si(001) and Ge(001), with zero-point terms added and the lowest of our mechanisms for each, r²SCAN+rVV10 was off by 0.33 eV on average (98% of their mean size), and too low in each. On the same structures the error was 0.26 eV (77%) in HSE06-D3(BJ), 0.21 eV (62%) in rev-vdW-DF2, 0.19 eV (57%) in RPBE. An apparent activation energy of sticking is only a rough measure of the saddle's energy from the gas. These checks, and any counts of repeated searches, are from calculations in our DFT code, another code. On our DFT code's structures for 81 cases, VASP's barriers and energies differed from that code's by a mean 0.016 eV in r²SCAN+rVV10 (1.4% of their mean size), by 0.009 eV or less in HSE06-D3(BJ) and RPBE (under 1%), and by 0.031 eV in rev-vdW-DF2 (3%). In the 38 quickest of 64 cases that were repeated whole, r²SCAN+rVV10's values differed by a median 0.013 eV (1%). But three of those searches ended with another path or site, and had values up to fourfold, or 1.5 eV, apart. RPBE has no dispersion term, so can put a state that dispersion binds, as it does a large adsorbed molecule, far too high. The methods' agreement is therefore also counted without it."], "members": [{"member": "AlN, at two bonded surface atoms (bare Al and bare N)", "r²SCAN+rVV10": 1.73, "HSE06-D3(BJ)": 1.75, "rev-vdW-DF2": 1.69, "RPBE": 1.49}, {"member": "GaN, at two bonded surface atoms (bare Ga and bare N)", "r²SCAN+rVV10": 1.68, "HSE06-D3(BJ)": 1.64, "rev-vdW-DF2": 1.62, "RPBE": 1.34}], "agreement": {"margin": 0.03, "all methods but RPBE": {"on_each_member's_sign": {"agree": 2, "disagree": 0}, "on_each_pair's_order": {"agree": 1, "disagree": 0}}, "all methods": {"on_each_member's_sign": {"agree": 2, "disagree": 0}, "on_each_pair's_order": {"agree": 1, "disagree": 0}}, "HSE06-D3(BJ) against r²SCAN+rVV10": {"on_each_member's_sign": {"agree": 2, "disagree": 0}, "on_each_pair's_order": {"agree": 1, "disagree": 0}, "mean_difference": -0.01, "mean_absolute_difference_as_percent_of_the_mean_size": 1.8, "mean_absolute_difference_in_changes_between_members_as_percent_of_their_mean_size": 120.0}, "rev-vdW-DF2 against r²SCAN+rVV10": {"on_each_member's_sign": {"agree": 2, "disagree": 0}, "on_each_pair's_order": {"agree": 1, "disagree": 0}, "mean_difference": -0.05, "mean_absolute_difference_as_percent_of_the_mean_size": 2.9, "mean_absolute_difference_in_changes_between_members_as_percent_of_their_mean_size": 40.0}, "RPBE against r²SCAN+rVV10": {"on_each_member's_sign": {"agree": 2, "disagree": 0}, "on_each_pair's_order": {"agree": 1, "disagree": 0}, "mean_difference": -0.29, "mean_absolute_difference_as_percent_of_the_mean_size": 17.0, "mean_absolute_difference_in_changes_between_members_as_percent_of_their_mean_size": 200.0}}}, {"quantity": "the saddle's energy from the gas, in eV", "methods_and_checks": ["Plane-wave PAW DFT on slabs in VASP 6.6.1, with no zero-point terms. A learned potential proposed the structures, r²SCAN+rVV10 converged them, and any other method is a single point on those. This sort of step missed our check against measurements. Against 3 measured activation energies of hydrides' and HCl's sticking on Si(001) and Ge(001), with zero-point terms added and the lowest of our mechanisms for each, r²SCAN+rVV10 was off by 0.33 eV on average (98% of their mean size), and too low in each. On the same structures the error was 0.26 eV (77%) in HSE06-D3(BJ), 0.21 eV (62%) in rev-vdW-DF2, 0.19 eV (57%) in RPBE. An apparent activation energy of sticking is only a rough measure of the saddle's energy from the gas. These checks, and any counts of repeated searches, are from calculations in our DFT code, another code. On our DFT code's structures for 81 cases, VASP's barriers and energies differed from that code's by a mean 0.016 eV in r²SCAN+rVV10 (1.4% of their mean size), by 0.009 eV or less in HSE06-D3(BJ) and RPBE (under 1%), and by 0.031 eV in rev-vdW-DF2 (3%). In the 38 quickest of 64 cases that were repeated whole, r²SCAN+rVV10's values differed by a median 0.013 eV (1%). But three of those searches ended with another path or site, and had values up to fourfold, or 1.5 eV, apart. RPBE has no dispersion term, so can put a state that dispersion binds, as it does a large adsorbed molecule, far too high. The methods' agreement is therefore also counted without it."], "members": [{"member": "AlN, at two bonded surface atoms (bare Al and bare N)", "r²SCAN+rVV10": -0.83, "HSE06-D3(BJ)": -0.74, "rev-vdW-DF2": -0.73, "RPBE": -0.04}, {"member": "GaN, at two bonded surface atoms (bare Ga and bare N)", "r²SCAN+rVV10": -0.47, "HSE06-D3(BJ)": -0.4, "rev-vdW-DF2": -0.36, "RPBE": 0.26}], "agreement": {"margin": 0.03, "all methods but RPBE": {"on_each_member's_sign": {"agree": 2, "disagree": 0}, "on_each_pair's_order": {"agree": 1, "disagree": 0}}, "all methods": {"on_each_member's_sign": {"agree": 1, "disagree": 1}, "on_each_pair's_order": {"agree": 1, "disagree": 0}}, "HSE06-D3(BJ) against r²SCAN+rVV10": {"on_each_member's_sign": {"agree": 2, "disagree": 0}, "on_each_pair's_order": {"agree": 1, "disagree": 0}, "mean_difference": 0.08, "mean_absolute_difference_as_percent_of_the_mean_size": 12.3, "mean_absolute_difference_in_changes_between_members_as_percent_of_their_mean_size": 5.6}, "rev-vdW-DF2 against r²SCAN+rVV10": {"on_each_member's_sign": {"agree": 2, "disagree": 0}, "on_each_pair's_order": {"agree": 1, "disagree": 0}, "mean_difference": 0.105, "mean_absolute_difference_as_percent_of_the_mean_size": 16.2, "mean_absolute_difference_in_changes_between_members_as_percent_of_their_mean_size": 2.8}, "RPBE against r²SCAN+rVV10": {"on_each_member's_sign": {"agree": 1, "disagree": 1}, "on_each_pair's_order": {"agree": 1, "disagree": 0}, "mean_difference": 0.76, "mean_absolute_difference_as_percent_of_the_mean_size": 116.9, "mean_absolute_difference_in_changes_between_members_as_percent_of_their_mean_size": 16.7}}}, {"quantity": "the adsorption energy, in eV", "methods_and_checks": ["Plane-wave PAW DFT on slabs in VASP 6.6.1, with no zero-point terms. A learned potential proposed the structures, r²SCAN+rVV10 converged them, and any other method is a single point on those. This sort of step missed our check against measurements. Against 3 measured activation energies of hydrides' and HCl's sticking on Si(001) and Ge(001), with zero-point terms added and the lowest of our mechanisms for each, r²SCAN+rVV10 was off by 0.33 eV on average (98% of their mean size), and too low in each. On the same structures the error was 0.26 eV (77%) in HSE06-D3(BJ), 0.21 eV (62%) in rev-vdW-DF2, 0.19 eV (57%) in RPBE. An apparent activation energy of sticking is only a rough measure of the saddle's energy from the gas. These checks, and any counts of repeated searches, are from calculations in our DFT code, another code. On our DFT code's structures for 81 cases, VASP's barriers and energies differed from that code's by a mean 0.016 eV in r²SCAN+rVV10 (1.4% of their mean size), by 0.009 eV or less in HSE06-D3(BJ) and RPBE (under 1%), and by 0.031 eV in rev-vdW-DF2 (3%). In the 38 quickest of 64 cases that were repeated whole, r²SCAN+rVV10's values differed by a median 0.013 eV (1%). But three of those searches ended with another path or site, and had values up to fourfold, or 1.5 eV, apart. RPBE has no dispersion term, so can put a state that dispersion binds, as it does a large adsorbed molecule, far too high. The methods' agreement is therefore also counted without it."], "members": [{"member": "AlN, at two bonded surface atoms (bare Al and bare N)", "r²SCAN+rVV10": -2.56, "HSE06-D3(BJ)": -2.49, "rev-vdW-DF2": -2.42, "RPBE": -1.53}, {"member": "GaN, at two bonded surface atoms (bare Ga and bare N)", "r²SCAN+rVV10": -2.15, "HSE06-D3(BJ)": -2.04, "rev-vdW-DF2": -1.98, "RPBE": -1.08}], "agreement": {"margin": 0.03, "all methods but RPBE": {"on_each_member's_sign": {"agree": 2, "disagree": 0}, "on_each_pair's_order": {"agree": 1, "disagree": 0}}, "all methods": {"on_each_member's_sign": {"agree": 2, "disagree": 0}, "on_each_pair's_order": {"agree": 1, "disagree": 0}}, "HSE06-D3(BJ) against r²SCAN+rVV10": {"on_each_member's_sign": {"agree": 2, "disagree": 0}, "on_each_pair's_order": {"agree": 1, "disagree": 0}, "mean_difference": 0.09, "mean_absolute_difference_as_percent_of_the_mean_size": 3.8, "mean_absolute_difference_in_changes_between_members_as_percent_of_their_mean_size": 9.8}, "rev-vdW-DF2 against r²SCAN+rVV10": {"on_each_member's_sign": {"agree": 2, "disagree": 0}, "on_each_pair's_order": {"agree": 1, "disagree": 0}, "mean_difference": 0.155, "mean_absolute_difference_as_percent_of_the_mean_size": 6.6, "mean_absolute_difference_in_changes_between_members_as_percent_of_their_mean_size": 7.3}, "RPBE against r²SCAN+rVV10": {"on_each_member's_sign": {"agree": 2, "disagree": 0}, "on_each_pair's_order": {"agree": 1, "disagree": 0}, "mean_difference": 1.05, "mean_absolute_difference_as_percent_of_the_mean_size": 44.6, "mean_absolute_difference_in_changes_between_members_as_percent_of_their_mean_size": 9.8}}}, {"quantity": "the reaction energy, in eV", "methods_and_checks": ["Plane-wave PAW DFT on slabs in VASP 6.6.1, with no zero-point terms. A learned potential proposed the structures, r²SCAN+rVV10 converged them, and any other method is a single point on those. This sort of step missed our check against measurements. Against 3 measured activation energies of hydrides' and HCl's sticking on Si(001) and Ge(001), with zero-point terms added and the lowest of our mechanisms for each, r²SCAN+rVV10 was off by 0.33 eV on average (98% of their mean size), and too low in each. On the same structures the error was 0.26 eV (77%) in HSE06-D3(BJ), 0.21 eV (62%) in rev-vdW-DF2, 0.19 eV (57%) in RPBE. An apparent activation energy of sticking is only a rough measure of the saddle's energy from the gas. These checks, and any counts of repeated searches, are from calculations in our DFT code, another code. On our DFT code's structures for 81 cases, VASP's barriers and energies differed from that code's by a mean 0.016 eV in r²SCAN+rVV10 (1.4% of their mean size), by 0.009 eV or less in HSE06-D3(BJ) and RPBE (under 1%), and by 0.031 eV in rev-vdW-DF2 (3%). In the 38 quickest of 64 cases that were repeated whole, r²SCAN+rVV10's values differed by a median 0.013 eV (1%). But three of those searches ended with another path or site, and had values up to fourfold, or 1.5 eV, apart. RPBE has no dispersion term, so can put a state that dispersion binds, as it does a large adsorbed molecule, far too high. The methods' agreement is therefore also counted without it."], "members": [{"member": "AlN, at two bonded surface atoms (bare Al and bare N)", "r²SCAN+rVV10": -2.52, "HSE06-D3(BJ)": -2.46, "rev-vdW-DF2": -2.37, "RPBE": -1.51}, {"member": "GaN, at two bonded surface atoms (bare Ga and bare N)", "r²SCAN+rVV10": -2.13, "HSE06-D3(BJ)": -2.01, "rev-vdW-DF2": -1.94, "RPBE": -1.07}], "agreement": {"margin": 0.03, "all methods but RPBE": {"on_each_member's_sign": {"agree": 2, "disagree": 0}, "on_each_pair's_order": {"agree": 1, "disagree": 0}}, "all methods": {"on_each_member's_sign": {"agree": 2, "disagree": 0}, "on_each_pair's_order": {"agree": 1, "disagree": 0}}, "HSE06-D3(BJ) against r²SCAN+rVV10": {"on_each_member's_sign": {"agree": 2, "disagree": 0}, "on_each_pair's_order": {"agree": 1, "disagree": 0}, "mean_difference": 0.09, "mean_absolute_difference_as_percent_of_the_mean_size": 3.9, "mean_absolute_difference_in_changes_between_members_as_percent_of_their_mean_size": 15.4}, "rev-vdW-DF2 against r²SCAN+rVV10": {"on_each_member's_sign": {"agree": 2, "disagree": 0}, "on_each_pair's_order": {"agree": 1, "disagree": 0}, "mean_difference": 0.17, "mean_absolute_difference_as_percent_of_the_mean_size": 7.3, "mean_absolute_difference_in_changes_between_members_as_percent_of_their_mean_size": 10.3}, "RPBE against r²SCAN+rVV10": {"on_each_member's_sign": {"agree": 2, "disagree": 0}, "on_each_pair's_order": {"agree": 1, "disagree": 0}, "mean_difference": 1.03, "mean_absolute_difference_as_percent_of_the_mean_size": 44.5, "mean_absolute_difference_in_changes_between_members_as_percent_of_their_mean_size": 12.8}}}]}